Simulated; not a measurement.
{"formula": "CaLaCo2Ge4", "space_group": "Amm2", "property": "surface energy and work function", "of": {"face": "(0 0 1)", "terminations": ["Ge, with La at 1.13 Å beneath it as cut", "Ge, with Ca at 1.02 Å beneath it as cut"]}, "method": {"name": "r²SCAN on a slab", "program": "dft", "known_error": "In our r²SCAN tests on four faces of Fe and Ni, work functions were 0.25 to 1.0 eV too low, and Fe's mean surface energy matched measurement; other magnets' are untested."}, "notes": ["The slab was started in the crystal's magnetic order, and no other was tried at the face.", "The surface stress is rough: in our test on one face of a metal, it went from 0.8 to 1.9 N/m with the mesh and the thickness.", "The moments are sizes, for each element's outermost atoms, however deep those lie. Each is within a sphere whose radius is about 0.4 of its atom's shortest bond, so a change in that bond at the face changes the value by that alone.", "The cut breaks 11.2 Ca–Ge (3.31 to 3.32 Å), 11.2 Ge–Ge (2.57 Å) and 11.2 La–Ge (3.40 to 3.41 Å) bonds per nm², for the two new faces together.", "The slab's two sides differ, so its energy and stress are their means, and any pair of numbers is in the order of the terminations.", "The slab is bare and stoichiometric. A learned potential (PET-OMat) chose its cut and starting positions, from which r²SCAN relaxed it, with its middle held. A reconstruction may have been missed, and no other thickness was tried.", "The remaining notes are on the crystal's structure and ground state.", "r²SCAN puts the magnetic metals Cr, Fe and Co too low in energy beside many of their compounds, so one that has been made can seem unstable, most of all where that element is among its competing phases."], "caution": "Some of these results are doubtful; see the notes after them.", "structure": {"cell": {"a": 4.159, "b": 4.301, "c": 16.799}, "sites": [["Ca", "2a", 0, 0, 0], ["La", "2b", 0.5, 0, 0.2178], ["Co", "2a", 0, 0, 0.7882], ["Co", "2b", 0.5, 0, 0.4252], ["Ge", "2a", 0, 0, 0.3601], ["Ge", "2a", 0, 0, 0.6503], ["Ge", "2b", 0.5, 0, 0.5605], ["Ge", "2b", 0.5, 0, 0.8599]], "relaxed_in": "r²SCAN", "starting_structure": "a calculated one from the Open Quantum Materials Database", "slab": {"atoms": 32, "thickness_A": 16.8, "surface_cell": {"a": 5.98, "b": 5.98, "gamma": 91.9}}}, "values": {"mean_surface_energy_J_per_m2": 1.26, "work_function_eV": [4.31, 4.49], "mean_tensile_surface_stress_averaged_over_directions_N_per_m": -0.8, "outer_atoms_move_out_from_slab_middle_A": [{"Ge": -0.23}, {"Ge": -0.12}], "moment_within_spheres_of_topmost_atoms_μB": [{"Co": 0.86}, {"Co": 0.56}], "their_moment_within_spheres_in_the_crystal_μB": [{"Co": 0.9}, {"Co": 0.0}]}, "ground_state": {"method": "r²SCAN", "program": "dft", "energy_above_hull_meV_per_atom": 34, "magnetic_order": "antiferromagnetic"}, "notes_on_the_results": {"notes": ["Another cut of this face, which the learned potential puts about as low or lower, wasn't calculated to the end or failed a check.", "The remaining notes are on the crystal's structure and ground state.", "Only some starts reach its moments, and DFT often gives such a metal moments that the real one lacks, so this one's may not be real."]}, "run_times": {"this_property": ["The learned potential PET-OMat, first guess at the structure, which DFT may not use (16 atoms): 9 s on 4 vCPUs (AMD EPYC).", "The learned potential PET-OMat, screening and relaxations of candidate slabs, 3 runs (at most 96 atoms): from 66 s (1 face) to 3.6 min (12 faces) on 16 vCPUs, summing to 6.0 min.", "r²SCAN relaxation in a fixed cell, 4 runs (spin-polarised, cell with vacuum): from 2.6 min (32 atoms, 49 k-points, 4 steps) to 22 min (32 atoms, 49 k-points, 5 steps) on 16 vCPUs, summing to 50 min.", "r²SCAN single point, 7 runs (spin-polarised): from 1.9 min (16 atoms, 800 k-points) to 15 min (48 atoms, 49 k-points, cell with vacuum) on 16 vCPUs, summing to 48 min.", "Together these used 28 vCPU-hours.", "These runs were for 4 cuts of its faces together."]}}